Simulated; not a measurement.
{"material": "amorphous Ti₀.₉Ta₀.₁O₁.₇₆N₀.₂ on 4H-SiC", "family": "amorphous insulators on GaN and silicon carbide", "design": {"channel": "4H-SiC", "host": "Ti", "guest": "Ta", "share": 0.1, "nitrogen": 0.1}, "what": "band alignment of amorphous Ti₀.₉Ta₀.₁O₁.₇₆N₀.₂ on 4H-SiC(0001)", "method": "The line-up is the mean of 10 stacks in r²SCAN, and the insulator's edges are the median of 6 vibrating cells in dielectric-dependent PBE0. All were quenched with the learned potential PET-MAD. The channel's edges are HSE06's, with spin–orbit coupling. The code is our DFT code, but for the channel's lattice and spin–orbit shift and the permittivity, which are VASP's. The interfaces are abrupt, with no interlayer. A stack has a gap if r²SCAN gives it over 0.3 eV at its one k-point. The others are averaged in, and the barriers are unsound if they are the majority. VASP is version 6.6.1, in our patched build r9 for the channel, and our patched build r10 for the permittivity. Stacks and cells of the glass are tested by their structures, with limits of our own, and those that fail are left out of the means. A stack fails if no chain of bonds leads through its insulator, if it holds a molecule of N₂, or if it partly crystallised. A cell of the glass fails for either of the last two reasons, and also counts as partly crystallised if neighbouring cations' bond-order vectors q₆ overlap by over 0.5 on average. One with a bond between two anions is also run in r²SCAN on 2×2×2 k-points, and fails unless it has a gap of at least 0.5 eV there. Any that fail several tests are counted under only one. The method's own check against measurements was made without these tests. In 5 of the 6 cells of the glass that count, the conduction edge passes over a different number of empty levels in the snapshot than at rest, so its shift with the vibrations is partly a change of level. PET-MAD gives forces in two ways, as the gradient of its energy and by a quicker direct prediction, which needn't agree with it. The glass alone was quenched with the gradient. The stacks, and the glasses in the method's own check against measurements, were quenched with the direct forces. On average, the middles of the stacks' films are 89% as dense as the glass. The optical permittivity is from r²SCAN in VASP.", "check_against_measurements": {"summary": "Barriers for holes were compared with 18 photoemission values from three groups, mostly of simple oxides on GaN. A change of insulator within one group's values was 0.63 eV off, against 1.03 eV for predicting no change, but among the metal oxides alone it was hardly better than predicting no change. Barriers for electrons failed the same check (1.6 eV off, no better than no change), and oxynitrides, the interface's own dipole and the other properties are unchecked.", "properties": {"barrier for holes": {"bar": "missed, with an error in a change of 0.63 eV, where 0.5 was allowed and predicting no change gives 1.03", "least_change_taken_as_resolved": "0.65 eV"}}, "failed": {"barrier for electrons": "an error in a change of 1.63 eV, against a bar of 0.50 and 1.60 for predicting no change"}}, "known_limit": "Against 12 measured cases on GaN and SiC, ten of this method's conduction edges were within about 0.8 eV, as often high as low. MgO's was about 3 eV too low, and that of an oxide of Al and Ti 1.5 eV too high. So a change in the barrier for electrons between insulators was no better than predicting none.", "caveats": ["By our own rule, a cell is partly crystallised if its cations' strongest Bragg peak is over half a perfect crystal's. Glassy ones have 0.15 to 0.4 of it, and some lie between.", "The hybrid's gaps of these glasses can miss those of real films by about 2 eV either way. Silica's is 9.9 eV against a measured 8.9 (Afanas'ev and Stesmans, 2000), and MgO's barriers on GaN are 2.3 eV for holes and 0.1 for electrons, against a measured 1.2 and 2.8 (Supardan and colleagues, 2019)."], "percent_of_stacks_with_a_gap": 100.0, "channel_gap_ev": 3.137, "values": {"electron_barrier_ev": -0.506, "hole_barrier_ev": 1.37, "insulator_gap_ev": 4.001, "density_g_cm3": 4.019, "optical_permittivity": 5.151}, "standard_errors_of_sampling": {"electron_barrier_ev": 0.098, "hole_barrier_ev": 0.086, "insulator_gap_ev": 0.055, "density_g_cm3": 0.048, "optical_permittivity": 0.096}, "tests_of_the_structures": {"stacks": {"calculated": 10, "passed": 10}, "cells_of_the_glass": {"calculated": 6, "passed": 6}}, "definitions": "The barrier for holes is the channel's valence edge less the insulator's, and that for electrons is the insulator's conduction edge less the channel's. By our own rule, the glass's valence edge passes over one filled level for every 20 anions, which in oxides usually puts it 0.2 to 0.7 eV under the highest, and with nitrogen can put it further. Its conduction edge passes over up to as many empty levels that are spread over fewer than ten atoms.", "run_times": ["r²SCAN and HSE06 on the channel's crystal in our DFT code (8 atoms): 8 s on 16 vCPUs (Intel Xeon).", "melt and quench of the insulator on the channel with PET-MAD, 10 runs (277 atoms): 1,419 to 4,903 s each on 16 vCPUs (AMD EPYC).", "r²SCAN relaxation of the stack in our DFT code, 10 runs (373 atoms): 224 to 1,053 s each on 16 vCPUs (AMD EPYC, Intel Xeon).", "melt, quench and vibrations of the glass with PET-MAD, on its energy's gradient, 6 runs (106 atoms): 3,143 to 3,924 s each on 4 vCPUs (AMD EPYC).", "r²SCAN relaxation of the glass in our DFT code, 6 runs (106 atoms): 143 to 708 s each on 16 vCPUs (AMD EPYC, Intel Xeon).", "levels of the glass in our DFT code, once with HSE06 and twice with dielectric-dependent PBE0, 6 runs (106 atoms): 337 to 594 s each on 16 vCPUs (AMD EPYC)."]}